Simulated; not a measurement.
{"formula": "La2CoAuC", "space_group": "P4/mmm", "property": "magnetic moments under pressure", "method": {"name": "r²SCAN, from cells of slightly less and more volume with the shape and atoms relaxed, at 0 K", "program": "dft", "known_error": "In our tests of r²SCAN on three strongly magnetic metals, the net moment's fall with pressure was within 12% of the measured one in two of them, but three times too small in YFe₂, and in 29 crystals whose d ln m/d ln V was 1 or more, another meta-GGA found no magnetic order in half, and typically differed by a factor of two in the rest."}, "notes": ["The values leave out spin–orbit coupling.", "The remaining notes are on the crystal's structure and ground state.", "r²SCAN puts the magnetic metals Cr, Fe and Co too low in energy beside many of their compounds, so one that has been made can seem unstable, most of all where that element is among its competing phases.", "r²SCAN can give a metal moments that are too large, or that the real one lacks, and can choose the wrong order."], "values": {"log_moment_slope_with_log_volume": 2.55, "hydrostatic_bulk_modulus_GPa": 91.7}, "structure": {"cell": {"a": 5.383, "c": 3.655}, "sites": [["La", "2e", 0, 0.5, 0.5], ["Co", "1a", 0, 0, 0], ["Au", "1c", 0.5, 0.5, 0], ["C", "1b", 0, 0, 0.5]], "relaxed_in": "r²SCAN", "starting_structure": "a calculated one from the Alexandria database"}, "ground_state": {"method": "r²SCAN", "program": "dft", "energy_above_hull_meV_per_atom": 21, "magnetic_order": "antiferromagnetic"}, "notes_on_the_results": {"notes": ["With 2% less and more volume (steps of 0.02 in ln V), and the shape and atoms relaxed, in the same magnetic order, the pressure changes by +1.91 and −1.76 GPa, which is a bulk modulus of 91.7 GPa. Each 1% of volume changes a by 0.36% and c by 0.27%.", "The integral of the spin density's size, which is 0.33 μB per atom, changes by −5.27% when squeezed and by +4.94% when stretched, so d ln m/d ln V is 2.55."]}, "run_times": {"this_property": ["r²SCAN relaxation in a fixed cell, 5 runs (10 atoms, 567 k-points, spin-polarised, 1 step): 11 to 18 s each on 16 vCPUs (AMD EPYC), summing to 71 s."]}}